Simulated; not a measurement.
{"formula": "CsMgScTe3", "space_group": "Cmcm", "property": "electric field gradients and quadrupole couplings", "method": {"name": "r²SCAN+rVV10", "program": "dft", "known_error": "In our tests on 74 crystals, 83 quadrupole couplings of various elements lay typically 10% from the measured ones, and within 25% four times in five, though small ones can be far off."}, "notes": ["The gradients are for atoms at rest. Vzz is the tensor's principal value of largest size. A coupling is the size of eQVzz/h, for the isotope's tabulated quadrupole moment Q (Stone, IAEA, INDC(NDS)-0833, 2021). A site's number counts its element's sites in the structure's order.", "Spin–orbit coupling is left out, which can move the gradients at and beside Te. In our tests it moved some heavy elements' by next to nothing, and Bi's in Bi₂Se₃ by over half.", "The remaining notes are on the crystal's structure and ground state.", "The gap in r²SCAN+rVV10 is typically 20 to 30% too narrow, by our tests.", "With spin–orbit coupling a gap in r²SCAN+rVV10 is usually too narrow, so it needn't be nearer the real one than the gap without."], "values": {"sites": {"Cs": {"Vzz_1e21_V_per_m2": 4.62, "asymmetry": 0.07, "isotope": "133Cs", "quadrupole_coupling_size_MHz": 0.383, "highest_NQR_line_MHz": 0.082}, "Mg": {"Vzz_1e21_V_per_m2": -0.67, "asymmetry": 0.28, "isotope": "25Mg", "quadrupole_coupling_size_MHz": 3.24, "highest_NQR_line_MHz": 0.956}, "Sc": {"Vzz_1e21_V_per_m2": 1.9, "asymmetry": 0.05, "Vzz_axis": "towards a neighbouring Te", "isotope": "45Sc", "quadrupole_coupling_size_MHz": 10.1, "highest_NQR_line_MHz": 2.17}, "Te1": {"Vzz_1e21_V_per_m2": 7.14, "asymmetry": 0.03}, "Te2": {"Vzz_1e21_V_per_m2": -4.69, "asymmetry": 0.32}}}, "structure": {"cell": {"a": 4.368, "b": 16.784, "c": 11.438}, "sites": [["Cs", "4c", 0, 0.2528, 0.25], ["Mg", "4c", 0, 0.5378, 0.25], ["Sc", "4a", 0, 0, 0], ["Te", "4c", 0, 0.9384, 0.25], ["Te", "8f", 0, 0.3821, 0.5425]], "relaxed_in": "r²SCAN+rVV10", "starting_structure": "a calculated one from the Alexandria database"}, "ground_state": {"method": "r²SCAN+rVV10", "program": "dft", "energy_above_hull_meV_per_atom": 18, "magnetic_order": "none"}, "notes_on_the_results": {"notes": ["Among the atoms of Sc, Vzz lies along 2 different directions."]}, "run_times": {"this_property": ["r²SCAN+rVV10 single point with electric field gradients (12 atoms, 120 k-points): 52 s on 4 vCPUs (Intel Xeon)."]}}